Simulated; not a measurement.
{"formula": "Rb8Tl11", "space_group": "R-3c", "property": "Bader charges", "method": {"name": "r²SCAN, with Bader's analysis of the density", "program": "our DFT code", "known_error": "In our tests on over 100 crystals, our DFT code's and VASP's mean charges of an element differed by 0.01 e in the median, and by about 0.3 e at most, in perchlorates, where our DFT code's match a calculation with all the electrons."}, "notes": ["Sites are numbered by element in the order of the structure's list, and are given only where an element's atoms differ by 0.05 e or more.", "A Bader charge is not an oxidation state: in a salt it's usually smaller, and in an alloy it also counts how the atoms share the space.", "Our own script averages the atoms' charges, and gives any maximum of the density on a bond between two like atoms of a non-metal or metalloid to those atoms.", "Electrons between the atoms, as in an electride, count as an atom's unless the density has a maximum there.", "The values leave out spin–orbit coupling."], "caution": "The crystal's structure or ground state is in some doubt; see the notes after the results.", "values": {"mean_charges_e": {"Rb": 0.69, "Tl": -0.5}, "charges_of_unlike_sites_e": {"Tl1": -0.56, "Tl2": -0.42, "Tl3": -0.51}, "mean_basin_volumes_Å3": {"Rb": 37.2, "Tl": 47.4}, "electrons_outside_the_atoms_per_formula_unit": 0.09}, "structure": {"cell": {"a": 10.4, "c": 52.963}, "sites": [["Rb", "12c", 0, 0, 0.0785], ["Rb", "36f", 0.0327, 0.3011, 0.1446], ["Tl", "12c", 0, 0, 0.1997], ["Tl", "18e", 0.788, 0, 0.25], ["Tl", "36f", 0.0067, 0.2893, 0.2194]], "relaxed_in": "r²SCAN", "starting_structure": "a calculated one from the Materials Project"}, "ground_state": {"method": "r²SCAN", "program": "our DFT code", "energy_above_hull_meV_per_atom": 0, "magnetic_order": "ferromagnetic", "kind_of_order_is_decided_in_this_method": false}, "notes_on_the_results": {"notes": ["The density has maxima away from the nuclei, whose 0.09 electrons per formula unit belong to no atom.", "The remaining notes are on the crystal's structure and ground state.", "The magnetic order is undecided, since the lowest states are too close to rank with confidence. DFT often gives a metal weak moments that the real one lacks, so this one's may not be real.", "The moments vanish in a run with spin–orbit coupling, so the magnetic order that is given may exist only without it."]}, "run_times": {"this_property": ["Our DFT code, r²SCAN single point with Bader charges (38 atoms, 64 k-points, spin-polarised): 3.8 min on 16 vCPUs (Intel Xeon)."]}}